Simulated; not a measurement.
{"step": "Si–H → H in one of that atom's back bonds", "site": "a dangling bond on Si, backed by two C and one N", "place": "0.6 Å into the 4H-SiC from interface 2, 4H-SiC(11-20) under nitrided SiO₂", "stack": "nitrided SiO₂ on 4H-SiC(11-20)", "series": ["H that leaves one passivated site, to end in a back bond (at H164, a dangling bond on Si, backed by two C and one N) in a stack of nitrided SiO₂ on 4H-SiC(11-20), by the charge", "the step X–H → H in one of that atom's back bonds (X is the site's own atom), at the dangling bonds in a stack of nitrided SiO₂ on 4H-SiC(11-20)"], "model": "The clean cell has 251 atoms and is 10.7 × 10.1 Å in the plane. It repeats 15 Å of 4H-SiC and 12 Å of amorphous SiO₂, with no vacuum. In the plane the 4H-SiC has r²SCAN's lattice constant (a = 3.078 Å). The film is one small, fully bonded network of about 2.3 g/cm³, which stands in for the glass. Each face has seven Si–O and one C–Si bonds to the film, with six threefold N atoms in place of C. The cell is one of 48 networks that were annealed by switching bonds under a model of springs, with four H atoms on chosen sorts of site. The learned potential PET-MAD relaxed the lowest, and r²SCAN chose among eight for a low energy, a clean gap, a small field in the channel and a usual density. The cell was aged until 47 anneals and pushes with PET-MAD proposed nothing that r²SCAN put 0.01 eV lower. r²SCAN then relaxed its atoms and its period. A real interface has many local structures, and this is only one.", "method": "Plane-wave PAW DFT in our DFT code, with waves that fade out about a cutoff of 510 eV and end at 561, the one k-point (¼, ¼, ¼) and 0.01 eV of Gaussian smearing. A model of springs sketched routes for this step, with its possible partners and the sides from which they meet. A learned potential followed those, and proposed 2 routes. The meta-GGA r²SCAN took a single point at each one's top, and relaxed the ends of each, with all atoms free in a fixed lattice. It ran a climbing-image nudged elastic band of five inner images on 2 of them, and the one with about the lowest top is given, with a preference for the named bonds and for low ends. The screened hybrid HSE06 then relaxed that route's ends and band again. The values in the double range-separated hybrid HISS are single points on HSE06's structures. The values in the GGA RPBE are single points on r²SCAN's structures. The periodic images of each stage's fitted dipole are removed by this study's own model of layered dielectrics. Every functional's start, top and end were solved with a search for lower electronic states. This is one step at one site of one model, and another mechanism can be lower. The energies have no vibrations, tunnelling or temperature.", "known_errors": "Against 10 measured activation energies of H₂'s reaction with dangling bonds and of the H's loss, with zero-point terms, HSE06 was 0.35 eV off on average (16% of their size). That missed our marks, but beat predicting no change between like cases. The others' mean misses were: HISS 0.36 eV (17%), r²SCAN 0.39 eV (18%). At the Si and Ge of a channel, its barriers counted from H₂ in the gas were on average 0.33 eV too low (21%), and its energies to free an H atom 0.48 eV too high (18%). Some of the measured barriers count from H₂ dissolved in the oxide, which could move that first error by 0.1 eV (6%) either way. Those are all in Si, SiGe, SiC or SiO₂, and no other material's, passivant's or step's energy was checked. In 162 cases drawn at random, a wider search from another seed found a top over 0.1 eV lower in r²SCAN for 11, by up to 1.05 eV (65% of its barrier). In 124 cases, VASP's r²SCAN barrier on the same structures differed by 0.01 eV on average (0.9%).", "conventions": "The reaction energy is the end's less the start's. Each is this route's own local minimum, with the reactants or the products side by side, and their lowest form can lie well under it. Atoms keep their numbers in the clean stack, but for added ones and the site's own H, which follow those, and z runs across the layers. Each near atom is given in one periodic image, so a bond may cross the cell's edge. An IAO charge is an atom's charge in our DFT code's intrinsic atomic orbitals.", "bonds_in_HSE06": {"broken": ["Si1–C8"], "formed": ["C8–H252"]}, "barrier_eV": {"HSE06": 3.17, "HISS": 3.42, "r²SCAN": 3.08, "RPBE": 2.93}, "reverse_barrier_eV": {"HSE06": 0.47, "HISS": 0.54, "r²SCAN": 0.38, "RPBE": 0.4}, "reaction_energy_eV": {"HSE06": 2.7, "HISS": 2.88, "r²SCAN": 2.7, "RPBE": 2.53}, "agreement_of_the_functionals": {"spread_of_the_barrier": "0.49 eV, or 15% of HSE06's barrier", "all_give_the_reaction_energy_one_sign": true}, "paths": {"HSE06": {"distance_along_it_angstrom": [0.0, 0.44, 0.87, 1.33, 1.82, 2.16, 2.5], "uncorrected_energy_eV": [0.0, 0.14, 0.69, 2.05, 3.17, 2.83, 2.7], "lengths_angstrom": {"Si1–C8": [1.93, 1.92, 1.96, 2.21, 2.48, 2.62, 2.81], "C8–H252": [2.8, 2.6, 2.29, 1.93, 1.5, 1.19, 1.13]}}, "r²SCAN": {"distance_along_it_angstrom": [0.0, 0.42, 0.93, 1.35, 1.84, 2.14, 2.47], "uncorrected_energy_eV": [0.0, 0.13, 0.79, 2.08, 3.08, 2.83, 2.7], "lengths_angstrom": {"Si1–C8": [1.93, 1.92, 1.99, 2.25, 2.52, 2.61, 2.8], "C8–H252": [2.81, 2.62, 2.27, 1.96, 1.52, 1.23, 1.14]}}}, "hydrogen's_vibrations_in_r²SCAN": {"moving_atoms_with_all_others_held": ["H252"], "harmonic_modes_per_cm": {"start": [782, 806, 2237], "top": ["1033i", 877, 1933], "end": [854, 1046, 2293]}, "zero_point_energy_to_add_eV": {"barrier": {"H": -0.063, "D": -0.044}, "reverse_barrier": {"H": -0.086, "D": -0.061}, "reaction_energy": {"H": 0.023, "D": 0.016}}}, "rates": {"about": "Estimates as (kT/h) exp(−barrier/kT), with any zero-point term above, and with no entropy or tunnelling. They are for atoms that already lie as at that end, so the supply of a reactant isn't in them. A barrier under 0.15 eV has none, nor has a path with no top between its ends, or an end that is held or that lies over a dip. The isotope ratio is from the harmonic partition functions of the modes above. An error of 0.1 eV is a factor of 18 at 125 °C, and of 6 at 400 °C.", "forward at 125 °C": {"log10_per_second": {"HSE06": -26.4, "HISS": -29.6, "r²SCAN": -25.3, "RPBE": -23.4}, "spread_in_decades": 6.2, "rate_over_that_with_D_for_every_moving_H": 1.9}, "forward at 400 °C": {"log10_per_second": {"HSE06": -10.1, "HISS": -12.0, "r²SCAN": -9.4, "RPBE": -8.3}, "spread_in_decades": 3.7, "rate_over_that_with_D_for_every_moving_H": 1.6}, "reverse at 125 °C": {"log10_per_second": {"HSE06": 8.1, "HISS": 7.2, "r²SCAN": 9.2, "RPBE": 8.9}, "spread_in_decades": 2.0, "rate_over_that_with_D_for_every_moving_H": 2.2}, "reverse at 400 °C": {"log10_per_second": {"HSE06": 10.3, "HISS": 9.7, "r²SCAN": 10.9, "RPBE": 10.8}, "spread_in_decades": 1.2, "rate_over_that_with_D_for_every_moving_H": 1.7}}, "electrons_in_HSE06": {"gap of 4H-SiC, eV": 3.13, "start": {"iao_charges": {"H252": -0.11, "Si1": 1.02, "C8": -1.08}}, "top": {"iao_charges": {"H252": 0.08, "Si1": 0.72, "C8": -1.02}, "localised orbitals over the valence edge of 4H-SiC": [{"eV": 0.69, "spin": "both", "filling": 1.0, "largest_shares": {"Si1": 0.29, "C8": 0.2, "H252": 0.14, "C20": 0.06}}, {"eV": 3.64, "spin": "both", "filling": 0.0, "largest_shares": {"Si1": 0.14, "C8": 0.07, "H252": 0.04, "Si29": 0.03}}]}, "end": {"iao_charges": {"H252": 0.13, "Si1": 0.63, "C8": -0.99}, "localised orbitals over the valence edge of 4H-SiC": [{"eV": 0.5, "spin": "both", "filling": 1.0, "largest_shares": {"Si1": 0.43, "C20": 0.12, "N2": 0.09, "H252": 0.07}}, {"eV": 3.41, "spin": "both", "filling": 0.0, "largest_shares": {"Si1": 0.28, "H252": 0.08, "C8": 0.06, "Si29": 0.05}}]}}, "ends_in_HSE06": {"start": [{"atom": "H252", "bonds_angstrom": {"Si1": 1.473}}, {"atom": "Si1", "bonds_angstrom": {"H252": 1.473, "N2": 1.775, "C20": 1.902, "C8": 1.927}, "bond_angles_degrees": [106.2, 106.7, 108.4, 109.6, 110.3, 115.5]}, {"atom": "C8", "bonds_angstrom": {"Si176": 1.91, "Si1": 1.927, "Si21": 1.945, "Si7": 1.964}, "bond_angles_degrees": [100.8, 104.5, 108.7, 110.3, 113.3, 117.9]}], "end": [{"atom": "H252", "bonds_angstrom": {"C8": 1.13, "Si1": 1.827}, "bond_angles_degrees": [142.9]}, {"atom": "Si1", "bonds_angstrom": {"N2": 1.783, "H252": 1.827, "C20": 1.943}, "bond_angles_degrees": [100.8, 104.6, 105.0]}, {"atom": "C8", "bonds_angstrom": {"H252": 1.13, "Si176": 1.898, "Si7": 1.917, "Si21": 1.949}, "bond_angles_degrees": [94.5, 99.6, 104.1, 111.9, 120.0, 127.0]}]}, "near_atoms_in_HSE06_angstrom": {"start": {"H252": [-1.43, 0.33, -0.3], "C8": [1.08, -0.11, 0.86], "Si1": [-0.69, 0.64, 0.94], "Si176": [2.2, 0.71, -0.46], "Si7": [1.0, -2.07, 0.9], "O245": [-0.19, -1.22, -2.27], "O193": [1.75, 0.47, -1.99], "N2": [-0.76, 2.4, 1.15], "C20": [-1.6, -0.11, 2.43], "N6": [-0.63, -2.71, 1.15], "Si21": [1.94, 0.5, 2.5], "O229": [-0.64, 1.26, -2.85], "O213": [2.27, 2.33, -0.23], "O250": [1.54, -2.87, -0.47], "O223": [3.75, 0.19, -0.25], "O207": [-3.35, -1.95, -0.31], "Si17": [0.18, 3.03, 2.5], "Si33": [-0.72, 0.51, 4.01], "Si11": [-2.35, 3.15, 0.97], "C26": [1.98, -2.66, 2.42], "O210": [-2.97, 2.85, -0.51], "Si29": [-3.39, 0.54, 2.47], "C28": [3.71, -0.1, 2.54], "C30": [-3.37, 2.43, 2.41]}, "top, those over 0.1 Å from the start": {"H252": [0.0, 0.0, 0.0], "C8": [1.25, -0.22, 0.79], "Si1": [-1.03, 0.75, 0.86], "Si176": [2.3, 0.67, -0.5], "O223": [3.86, 0.21, -0.3]}, "end, those over 0.1 Å from the start": {"H252": [0.36, 0.04, 0.32], "C8": [1.36, -0.27, 0.76], "Si1": [-1.25, 0.78, 0.74], "Si176": [2.39, 0.66, -0.54], "Si7": [1.09, -2.16, 0.88], "O193": [1.87, 0.43, -2.05], "N2": [-0.87, 2.47, 1.16], "O250": [1.59, -2.99, -0.47], "O223": [3.95, 0.21, -0.33], "Si11": [-2.42, 3.24, 0.99], "O210": [-3.06, 2.93, -0.48]}}, "other_routes_in_r²SCAN": ["Its top lies 0.02 eV over the given one's."], "in_a_second_code_eV": {"about": "r²SCAN single points on the same structures, over the start and uncorrected.", "VASP 6.6.1": {"top": 3.08, "end": 2.7}, "our DFT code": {"top": 3.08, "end": 2.7}}, "run_times": ["r²SCAN relaxation in our DFT code (251 atoms): 35 s on 16 vCPUs (AMD EPYC).", "r²SCAN single point with a search for lower states in our DFT code, 4 runs (251 atoms): 76 to 201 s each on 16 vCPUs (AMD EPYC).", "searches for saddles and their ends with a learned potential, and not DFT (251 atoms): 14 s on one shared H100.", "r²SCAN single point in our DFT code, 2 runs (251 atoms): 36 to 38 s each on 16 vCPUs (AMD EPYC).", "r²SCAN relaxation of a reaction's end in our DFT code, 4 runs (251 atoms): 43 to 62 s each on 16 vCPUs (AMD EPYC, Intel Xeon).", "r²SCAN elastic band in our DFT code, 2 runs (251 atoms): 411 to 427 s each on 16 vCPUs (AMD EPYC).", "HSE06 relaxation in our DFT code (251 atoms): 246 s on 16 vCPUs (AMD EPYC).", "HSE06 single point with a search for lower states in our DFT code (251 atoms): 25 s on one H200.", "HSE06 relaxation of a reaction's end in our DFT code (251 atoms): 13 s on one H100.", "HSE06 relaxation of a reaction's end in our DFT code (251 atoms): 14 s on one H200.", "HSE06 elastic band in our DFT code (251 atoms): 53 s on one H200.", "HSE06 single point with a search for lower states in our DFT code, 3 runs (251 atoms): 947 to 1,114 s each on 16 vCPUs (AMD EPYC).", "HISS single point with a search for lower states in our DFT code, 3 runs (251 atoms): 1,081 to 1,518 s each on 16 vCPUs (AMD EPYC).", "HISS single point with a search for lower states in our DFT code (251 atoms): 45 s on one H200.", "RPBE single point with a search for lower states in our DFT code, 4 runs (251 atoms): 72 to 103 s each on 16 vCPUs (AMD EPYC, Intel Xeon).", "r²SCAN displacements of hydrogen in our DFT code, 3 runs (251 atoms): 122 to 140 s each on 16 vCPUs (AMD EPYC)."]}